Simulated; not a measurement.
{"material": "amorphous Dy₀.₈Mg₀.₂O₁.₄ on GaN", "family": "amorphous insulators on GaN and silicon carbide", "design": {"channel": "GaN", "host": "Dy", "guest": "Mg", "share": 0.2, "nitrogen": 0}, "what": "one cell of amorphous Dy₀.₈Mg₀.₂O₁.₄", "formula": "Dy32Mg8O56", "method": "Quenched from the melt with the learned potential PET-MAD, which also gave the vibrations, and relaxed with its cell in r²SCAN (our DFT code). The gap with vibrations is from one snapshot, so its difference from the gap at rest is noisy. A gap is at Γ. It passes over one filled level for every 20 anions, and up to as many empty ones that are spread over fewer than ten atoms. The optical permittivity is from r²SCAN in VASP.", "check_against_measurements": {"summary": "Barriers for holes were compared with 18 photoemission values from three groups, mostly of simple oxides on GaN. A change of insulator within one group's values was 0.63 eV off, against 1.03 eV for predicting no change, but among the metal oxides alone it was hardly better than predicting no change. Barriers for electrons failed the same check (1.6 eV off, no better than no change), and oxynitrides, the interface's own dipole and the other properties are unchecked.", "properties": {"barrier for holes": {"bar": "missed, with an error in a change of 0.63 eV, where 0.5 was allowed and predicting no change gives 1.03", "least_change_taken_as_resolved": "0.65 eV"}}, "failed": {"barrier for electrons": "an error in a change of 1.63 eV, against a bar of 0.50 and 1.60 for predicting no change"}}, "caveats": ["The learned potential treated Dy as Y. DFT has Dy with its 4f shell in the core, so the edges leave out any 4f levels.", "The hybrid's gaps of these glasses can miss those of real films by about 2 eV either way. Silica's is 9.9 eV against a measured 8.9 (Afanas'ev and Stesmans, 2000), and MgO's barriers on GaN are 2.3 eV for holes and 0.1 for electrons, against a measured 1.2 and 2.8 (Supardan and colleagues, 2019)."], "caution": "Some of these results are doubtful; see the notes after them.", "quench_ps": 14.1, "partly_crystallised": false, "density_g_cm3": 7.58, "optical_permittivity_zz": 3.756, "gap_ev": {"r2scan": 3.793, "hse06": 4.762, "dielectric_dependent_pbe0": 5.641, "dielectric_dependent_pbe0_with_vibrations": 5.558}, "cations": {"Dy": {"anions_around": 6.219, "median_bond_angstrom": 2.291}, "Mg": {"anions_around": 4.625, "median_bond_angstrom": 2.029}}, "largest_force_left_ev_angstrom": 0.035, "structure_from_learned_potential": {"lattice_angstrom": [[11.178, 0.0, 0.0], [0.0, 11.178, 0.0], [0.0, 0.0, 11.178]], "sites_fractional": [["O", 0.7262, 0.098, 0.2993], ["Dy", 0.3697, 0.6195, 0.1071], ["O", 0.6, 0.2774, 0.2071], ["Mg", 0.8291, 0.6665, 0.8161], ["Dy", 0.5442, 0.7201, 0.7636], ["O", 0.6615, 0.8358, 0.6469], ["O", 0.5033, 0.5365, 0.4725], ["Dy", 0.3422, 0.6607, 0.4863], ["O", 0.1133, 0.0895, 0.0297], ["O", 0.437, 0.3018, 0.4124], ["O", 0.3818, 0.036, 0.6197], ["O", 0.0955, 0.3107, 0.136], ["O", 0.775, 0.6012, 0.4617], ["Mg", 0.433, 0.459, 0.3222], ["Dy", 0.6592, 0.778, 0.0568], ["Dy", 0.8656, 0.1611, 0.5938], ["O", 0.6925, 0.5765, 0.7372], ["Mg", 0.4277, 0.2409, 0.2346], ["Dy", 0.2559, 0.4907, 0.7937], ["Mg", 0.1516, 0.9885, 0.8968], ["O", 0.6491, 0.0877, 0.6007], ["O", 0.2368, 0.5576, 0.9793], ["Dy", 0.8598, 0.2418, 0.2613], ["Dy", 0.6799, 0.9709, 0.7868], ["Dy", 0.3089, 0.1514, 0.4746], ["O", 0.5301, 0.5579, 0.2167], ["O", 0.4688, 0.064, 0.3795], ["O", 0.3015, 0.1119, 0.8718], ["O", 0.9508, 0.5945, 0.9153], ["O", 0.6871, 0.8507, 0.4001], ["O", 0.3978, 0.3439, 0.8802], ["O", 0.9527, 0.7874, 0.3762], ["Dy", 0.9906, 0.4441, 0.0261], ["Dy", 0.4525, 0.1799, 0.7546], ["O", 0.5366, 0.93, 0.1162], ["Dy", 0.6723, 0.4547, 0.1357], ["O", 0.302, 0.5806, 0.3067], ["O", 0.9643, 0.0698, 0.2426], ["Dy", 0.1455, 0.1311, 0.2228], ["Dy", 0.8147, 0.7879, 0.5393], ["O", 0.5308, 0.6344, 0.9685], ["O", 0.9303, 0.7434, 0.6878], ["O", 0.126, 0.3423, 0.874], ["O", 0.6076, 0.133, 0.8978], ["Dy", 0.3891, 0.9536, 0.9814], ["Mg", 0.968, 0.9196, 0.7359], ["O", 0.4278, 0.5537, 0.727], ["O", 0.8196, 0.1908, 0.0588], ["Dy", 0.7683, 0.2462, 0.8722], ["Dy", 0.5512, 0.4608, 0.8459], ["Dy", 0.1106, 0.711, 0.9385], ["O", 0.8546, 0.4254, 0.1933], ["O", 0.3449, 0.1133, 0.1442], ["Dy", 0.1671, 0.4475, 0.2626], ["O", 0.7063, 0.4086, 0.9552], ["Dy", 0.9292, 0.0267, 0.0198], ["Dy", 0.8299, 0.9309, 0.2953], ["O", 0.3045, 0.2736, 0.6427], ["Dy", 0.1488, 0.2002, 0.74], ["O", 0.4986, 0.9073, 0.8315], ["Dy", 0.0727, 0.6375, 0.5903], ["Dy", 0.6441, 0.0979, 0.1147], ["O", 0.4254, 0.7822, 0.6183], ["O", 0.8218, 0.3201, 0.7039], ["Dy", 0.3773, 0.9246, 0.2624], ["Dy", 0.5324, 0.9228, 0.5226], ["Mg", 0.1222, 0.3691, 0.5079], ["Dy", 0.613, 0.6682, 0.3576], ["Dy", 0.264, 0.2714, 0.0084], ["Dy", 0.2757, 0.8791, 0.6927], ["O", 0.1795, 0.7856, 0.5325], ["O", 0.0073, 0.8838, 0.9127], ["O", 0.5623, 0.3412, 0.6683], ["O", 0.0378, 0.5024, 0.4223], ["Dy", 0.9135, 0.6013, 0.297], ["O", 0.0515, 0.5726, 0.1577], ["O", 0.7861, 0.2872, 0.4507], ["Dy", 0.6111, 0.1964, 0.4305], ["O", 0.3205, 0.8082, 0.1161], ["O", 0.2102, 0.0011, 0.3663], ["O", 0.7801, 0.9349, 0.1077], ["O", 0.7444, 0.6647, 0.1964], ["Dy", 0.7217, 0.4463, 0.5925], ["O", 0.1806, 0.271, 0.37], ["O", 0.3437, 0.3798, 0.1701], ["O", 0.8598, 0.0681, 0.8053], ["O", 0.1202, 0.0062, 0.7229], ["Mg", 0.4198, 0.4145, 0.5835], ["O", 0.9235, 0.9663, 0.5464], ["O", 0.4519, 0.7915, 0.3791], ["Mg", 0.0752, 0.9045, 0.4487], ["O", 0.1629, 0.6596, 0.7581], ["O", 0.2547, 0.8529, 0.8844], ["O", 0.0434, 0.2376, 0.5872], ["O", 0.7261, 0.7982, 0.8796], ["O", 0.2296, 0.5008, 0.5768]]}, "structure_after_r2scan": {"lattice_angstrom": [[11.42, -0.167, 0.21], [-0.167, 10.861, -0.012], [0.21, -0.012, 11.116]], "sites_fractional": [["O", 0.7297, 0.0995, 0.2854], ["Dy", 0.3727, 0.6137, 0.1007], ["O", 0.5887, 0.2732, 0.2042], ["Mg", 0.8259, 0.6585, 0.8203], ["Dy", 0.5433, 0.7207, 0.7628], ["O", 0.659, 0.8377, 0.6455], ["O", 0.5016, 0.5392, 0.4671], ["Dy", 0.3408, 0.6542, 0.4912], ["O", 0.117, 0.1016, 0.0281], ["O", 0.4429, 0.3015, 0.4125], ["O", 0.3748, 0.0304, 0.6201], ["O", 0.0623, 0.3056, 0.1659], ["O", 0.7729, 0.6035, 0.4555], ["Mg", 0.4346, 0.4613, 0.3175], ["Dy", 0.652, 0.7778, 0.055], ["Dy", 0.8747, 0.1649, 0.5931], ["O", 0.6898, 0.5771, 0.7322], ["Mg", 0.4205, 0.235, 0.2366], ["Dy", 0.257, 0.4895, 0.7912], ["Mg", 0.1555, 0.9847, 0.9055], ["O", 0.6378, 0.0917, 0.6056], ["O", 0.2383, 0.552, 0.9804], ["Dy", 0.8741, 0.2446, 0.2565], ["Dy", 0.684, 0.9736, 0.7876], ["Dy", 0.3109, 0.1504, 0.4765], ["O", 0.5412, 0.5671, 0.2071], ["O", 0.4673, 0.0632, 0.3779], ["O", 0.3067, 0.1049, 0.8747], ["O", 0.9475, 0.5851, 0.9157], ["O", 0.6881, 0.8618, 0.4077], ["O", 0.3979, 0.3381, 0.8784], ["O", 0.9487, 0.7967, 0.3734], ["Dy", 0.9834, 0.433, 0.0298], ["Dy", 0.4592, 0.1678, 0.7509], ["O", 0.5333, 0.9295, 0.1187], ["Dy", 0.6698, 0.4419, 0.1343], ["O", 0.3069, 0.581, 0.3072], ["O", 0.9612, 0.0595, 0.2291], ["Dy", 0.1423, 0.1262, 0.2265], ["Dy", 0.8152, 0.7934, 0.5408], ["O", 0.522, 0.6386, 0.9592], ["O", 0.9254, 0.7387, 0.6887], ["O", 0.1275, 0.336, 0.8818], ["O", 0.6149, 0.1419, 0.8974], ["Dy", 0.3883, 0.9501, 0.9853], ["Mg", 0.969, 0.9178, 0.7431], ["O", 0.4284, 0.5468, 0.7204], ["O", 0.8294, 0.2171, 0.0521], ["Dy", 0.7719, 0.2578, 0.8668], ["Dy", 0.5489, 0.4576, 0.8413], ["Dy", 0.1062, 0.7033, 0.9533], ["O", 0.8442, 0.4368, 0.1957], ["O", 0.3371, 0.1061, 0.1456], ["Dy", 0.1649, 0.4536, 0.2597], ["O", 0.7011, 0.4202, 0.9497], ["Dy", 0.9317, 0.0421, 0.0132], ["Dy", 0.8199, 0.9146, 0.2721], ["O", 0.3156, 0.2725, 0.6463], ["Dy", 0.1583, 0.197, 0.7411], ["O", 0.5024, 0.9164, 0.8315], ["Dy", 0.0678, 0.631, 0.6011], ["Dy", 0.6452, 0.0995, 0.1079], ["O", 0.4214, 0.7784, 0.6242], ["O", 0.8335, 0.3338, 0.6971], ["Dy", 0.3723, 0.9189, 0.2681], ["Dy", 0.5287, 0.9233, 0.5281], ["Mg", 0.1219, 0.3687, 0.5039], ["Dy", 0.6151, 0.6757, 0.359], ["Dy", 0.2674, 0.2653, 0.0057], ["Dy", 0.2673, 0.8657, 0.699], ["O", 0.1752, 0.7805, 0.5342], ["O", 0.0072, 0.882, 0.9229], ["O", 0.5701, 0.3402, 0.6662], ["O", 0.0376, 0.5032, 0.4186], ["Dy", 0.9139, 0.6071, 0.2977], ["O", 0.0516, 0.5763, 0.15], ["O", 0.7943, 0.2815, 0.4478], ["Dy", 0.6163, 0.1927, 0.4221], ["O", 0.3207, 0.8017, 0.1203], ["O", 0.2068, 0.9992, 0.3689], ["O", 0.7709, 0.9479, 0.0829], ["O", 0.7579, 0.71, 0.2057], ["Dy", 0.7266, 0.4464, 0.5882], ["O", 0.192, 0.2733, 0.3688], ["O", 0.3412, 0.3782, 0.1671], ["O", 0.8634, 0.0763, 0.8057], ["O", 0.1236, 0.0006, 0.7319], ["Mg", 0.434, 0.4081, 0.5816], ["O", 0.9288, 0.9672, 0.5625], ["O", 0.4542, 0.7914, 0.3835], ["Mg", 0.0724, 0.9024, 0.4521], ["O", 0.1624, 0.6627, 0.7633], ["O", 0.2528, 0.846, 0.8951], ["O", 0.0534, 0.2315, 0.5912], ["O", 0.7224, 0.7952, 0.876], ["O", 0.2184, 0.4989, 0.5828]]}, "notes_on_the_results": {"known_limit": "Against 12 measured cases on GaN and SiC, ten of this method's conduction edges were within about 0.8 eV, as often high as low. MgO's was about 3 eV too low, and that of an oxide of Al and Ti 1.5 eV too high. So a change in the barrier for electrons between insulators was no better than predicting none. Where our DFT code holds a lanthanide's 4f shell in the core, it uses pslibrary's PAW files with an added f projector. That projector was set by agreement with VASP, so a repeat in VASP isn't wholly independent. "}, "run_times": ["r²SCAN and HSE06 on the channel's crystal in our DFT code (4 atoms): 11 s on 16 vCPUs (Intel Xeon).", "melt, quench and vibrations of the glass with PET-MAD, 6 runs (96 atoms): 2,315 to 2,962 s each on 4 vCPUs (AMD EPYC).", "r²SCAN relaxation of the glass in our DFT code, 6 runs (96 atoms): 80 to 726 s each on 16 vCPUs (AMD EPYC, Intel Xeon).", "levels of the glass in our DFT code, once with HSE06 and twice with dielectric-dependent PBE0, 6 runs (96 atoms): 178 to 301 s each on 16 vCPUs (AMD EPYC, Intel Xeon).", "melt and quench of the insulator on the channel with PET-MAD, 10 runs (285 atoms): 971 to 2,263 s each on 16 vCPUs (AMD EPYC, Intel Xeon).", "r²SCAN relaxation of the stack in our DFT code, 10 runs (375 atoms): 327 to 1,827 s each on 16 vCPUs (AMD EPYC, Intel Xeon)."]}